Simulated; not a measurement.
{"formula": "Ge2VO6", "space_group": "P2_1/c", "property": "band gap", "method": {"name": "HSE06, without phonons or spin–orbit coupling", "program": "dft", "known_error": "In our tests on seven magnetic oxides of Ti or V, HSE06's gap was 0.9 to 2.2 eV wider than the measured one."}, "notes": ["HSE06's band edges were sought on its k-mesh, at points where the ground state's bands lie at or near their edges, and where its own levels pointed to a narrower gap. So a place that symmetry doesn't fix is usually taken from those bands, and is only rough.", "Excitations within a partly filled d shell can absorb light far below this gap.", "Coordinates of k are in the reciprocal axes of the conventional cell.", "The remaining notes are on the crystal's structure and ground state.", "r²SCAN+U can choose the wrong magnetic order, or give one to a crystal that really has none.", "A U can give moments to a compound with one d electron that really has none, as it does the metal SrVO₃, and VO₂, whose ions really pair."], "caution": "The crystal's structure or ground state is in some doubt; see the notes after the results.", "structure": {"cell": {"a": 9.551, "b": 8.734, "c": 5.505, "beta": 103.31}, "sites": [["Ge", "4e", 0.0431, 0.164, 0.286], ["Ge", "4e", 0.4528, 0.1594, 0.6833], ["V", "4e", 0.2496, 0.6504, 0.9988], ["O", "4e", 0.1122, 0.5212, 0.8649], ["O", "4e", 0.1114, 0.2113, 0.0305], ["O", "4e", 0.1452, 0.6737, 0.2857], ["O", "4e", 0.3562, 0.68, 0.7452], ["O", "4e", 0.3788, 0.2445, 0.3986], ["O", "4e", 0.3956, 0.529, 0.181]], "relaxed_in": "r²SCAN+U (U = 1 eV on V)", "starting_structure": "a calculated one from the Alexandria database"}, "values": {"band_gap_eV": 2.66, "gap_type": "direct", "valence_top_at": "near k = (0, 0.33, 0)", "conduction_bottom_at": "near k = (0, 0.33, 0)", "least_direct_gap_eV": 2.66, "sizes_of_the_largest_moments_within_atomic_spheres_μB": {"V": 0.76}}, "ground_state": {"method": "r²SCAN+U", "program": "dft", "energy_above_hull_meV_per_atom": 95, "band_gap_eV": 1.03, "magnetic_order": "ferromagnetic", "kind_of_order_is_decided_in_this_method": false}, "notes_on_the_results": {"notes": ["Both edges belong to the majority spin.", "The valence bands are as high at Γ, to within 0.01 eV.", "The remaining notes are on the crystal's structure and ground state.", "The crystal lies 95 meV per atom above another structure of this formula, one from our own calculations in space group P4_2/mnm.", "The magnetic order is undecided, since the lowest states are too close to rank with confidence.", "The gap depends on the order: in r²SCAN+U and on the same k-points, another state, with opposed spins and no net moment, has a gap that is 0.11 eV wider."]}, "run_times": {"this_property": ["HSE06 single point with band energies (36 atoms, 20 k-points, bands at 8 k-points, spin-polarised): 2.1 min on 16 vCPUs (AMD EPYC)."]}}